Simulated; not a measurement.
{"property": "formation energy and charge levels of a defect in a 2D semiconductor or insulator", "host": "monolayer MoSe₂ (2H)", "formula": "MoSe2", "defect": "Re on a site of Mo beside a vacancy on a site of Se", "symbol": "Re_Mo–v_Se", "series": ["Atoms on a site of Mo, beside a vacancy on a site of Se, in monolayer MoSe₂, with what is put in changing", "Monolayers with Re on the site of a cation beside a vacancy on the site of an anion, with the host changing"], "method": "Plane-wave PAW DFT in our DFT code, on a free-standing monolayer that repeats only in its plane, with no symmetry and no vibrations. r²SCAN+rVV10 made 67 rough relaxations in a cell of 48 sites at one k-point, from different sites, remade bonds, random moves and net spins, and from the lowest neutral shapes among 120 relaxations in the learned potential PET-MAD and in another. r²SCAN+rVV10 relaxed the lowest few at each charge in the main cell of 108 sites at Γ, and HSE06, which has no dispersion here, relaxed the lowest few of those, and each charge's shape at the next. r²SCAN+rVV10 also tried HSE06's lowest. rev-vdW-DF2 relaxed only r²SCAN+rVV10's lowest, or failing that HSE06's. Each of these three functionals has its own lattice, which is held. Forces were brought under 0.025 eV/Å. The charges from −2 to +2 were tried. The screened hybrid is a single point on HSE06's structure. It is r²SCAN with a share of exact exchange that follows the sheet's calculated screening, from 6% at short range to 100% at long range. Spin–orbit coupling is only in the values that name it, which are single points with any moment along the normal. Each listed charge's lowest state in the main cell was tested by our DFT code's search for lower electronic states. A charged cell is corrected to a lone defect by our own form of the dielectric-slab correction (after Komsa and others, Phys. Rev. X 4, 031044), with r²SCAN+rVV10's static polarisabilities and the far atoms' potentials.", "lab_check_and_known_error": "This kind missed its lab check for levels, sites and ionisation energies, and passed it for the type of doping. The levels were measured by tunnelling in Mo and W dichalcogenides on substrates, while these sheets are free, and are themselves uncertain by 0.1 to 0.35 eV. With spin–orbit shifts added, HSE06's one-electron levels missed 21 measured depths by 0.30 eV on average (14% of the gap, against a mark of 10%), mostly by being shallower, and ordered 87% of clearly different pairs rightly. Its charge transition levels missed 12 by 0.29 eV (15%), the screened hybrid's by 0.27 (14%), and both ordered only 55% rightly. HSE06 had the measured type of doping in 24 of 26 cases, and the site, shape or spin in 10 of 14, some of them measured on thicker crystals, and two hosts' ionisation energies missed by 3% on average. Before doubtful measurements were set aside those were 25 of 29, 10 of 15 and, for three hosts, 6%. No formation energy was checked against a measurement. In r²SCAN+rVV10, and mostly in Mo and W dichalcogenides, a cell about twice as large moved formation energies and levels by 0.02 eV on average (under 1% of the mean energy or gap), though a shallow carrier's can move by 0.2. In that functional VASP repeated 49 formation energies to 0.02 eV on average (0.7% of their mean size), and 99 levels to under 0.01 eV (0.3% of the gap). In 59 cases from across this kind, a search with three times the starts found an HSE06 state that was over 0.1 eV lower (4% of a typical gap) at 10 of 195 charges, by up to 0.85 eV, though at none in a Mo or W dichalcogenide.", "definitions": "A defect counts as named while its guests stay near their sites and no other atom leaves its own by most of a bond. Other defects of the same atoms, such as swaps, weren't searched in full. Charge transition levels are thermodynamic, between the lowest shapes and spins found at each charge, and include the weakly screened energy of charging a sheet in vacuum. Of the band gaps, only the screened hybrid's and G₀W₀'s have that energy too, so a level just beyond another method's edge (a negative depth) can be inside a free sheet's gap. The screened hybrid's depths can be a few tenths of an eV too large, as its gap is mostly wider than G₀W₀'s and lacks spin–orbit coupling. A substrate or a dielectric would narrow the gap, and make donors and acceptors shallower. A carrier spreads over the cell if its mean weight on the outer half of the atoms is over 60% of that on all. A charge that is only such a carrier isn't counted, and a method that doesn't hold a charge has no value for its levels. A defect that is positive at mid-gap acts as a donor, and one that is negative as an acceptor, while a neutral one may still be a deep trap. There two charges are given where a level lies within 0.1 eV, and a neutral defect's spread carrier counts as given up. The screening length is 2π times the in-plane polarisability. One-electron levels are Kohn–Sham eigenvalues above that method's valence band, aligned by the far atoms with no charge correction. They're among the ten bands on either side of the last filled one, less those that spread over the cell. Without spin or spin–orbit coupling each holds two electrons. HSE06's solid reservoirs have r²SCAN+rVV10's cells, which are scaled to its own minimum unless they hold layers, chains or molecules. In a limit that is rich in one of the host's elements, the monolayer sets the other's, and no further compound is considered. A method in which the monolayer is unstable against its elements has no such limits. Heights count from the bent sheet, and nearest atoms are in Å from the defect's middle, with z along the normal. Moments are Hirshfeld's. A small v is a vacancy.", "notes": ["HSE06 suits metals poorly, so its formation energies that rest on metallic Re are less sure, though the levels don't rest on that. In HSE06, r²SCAN+rVV10 and rev-vdW-DF2 that metal has a cohesion of about 6.8, 8.0 and 8.1 eV an atom.", "Re_Mo–v_Se(-1) has another spin within 0.05 eV in HSE06, so its spin is undecided.", "At the charge +2, r²SCAN+rVV10 didn't hold a further hole at the defect.", "In HSE06 the level to the charge -2 lies well inside the conduction band, and isn't listed."], "host_values": {"lattice_constants_Å": {"HSE06": [3.281], "r²SCAN+rVV10": [3.304], "rev-vdW-DF2": [3.304]}, "bonds_in_HSE06_Å": {"Mo–Se": [2.51]}, "band_gap_eV": {"HSE06": 1.98, "screened hybrid": 2.44, "r²SCAN+rVV10": 1.57, "rev-vdW-DF2": 1.49, "r²SCAN+rVV10 with spin–orbit coupling": 1.46, "G₀W₀ from r²SCAN, on HSE06's structure": 2.18}, "valence_band_from_the_vacuum_eV": {"HSE06": -5.72, "screened hybrid": -5.99, "r²SCAN+rVV10": -5.58, "rev-vdW-DF2": -5.53, "r²SCAN+rVV10 with spin–orbit coupling": -5.48}, "static_screening_length_in_r²SCAN+rVV10_Å": 49.5, "carriers_trapped_by_the_perfect_sheet": {"about": "In the same cells and methods, the sheet with no defect was searched for a pair of holes or of electrons that traps itself, from joined atoms and broken bonds, and in HSE06 for a single carrier, from a few distortions. A positive depth means that they are lower trapped than in the band, and a negative one that the state is metastable. No barrier to trapping was calculated, and none of this was checked against a measurement.", "states": [{"carriers": "an electron", "structure_in_HSE06": "No bond is made or broken. The largest moment is 0.53 μB, on Mo.", "transition": "(0/-1)", "below_the_conduction_band_eV": {"HSE06": -0.29, "screened hybrid": -0.07}}]}, "formation_energy_eV_per_formula_unit": {"HSE06": -2.31, "r²SCAN+rVV10": -2.05, "rev-vdW-DF2": -1.85}}, "formation_energy_when_neutral_eV": {"from hcp Re, bcc Mo and solid Se (P3_121)": {"HSE06": 3.83, "r²SCAN+rVV10": 4.0, "rev-vdW-DF2": 3.81}, "on the two limits": "They are lower bounds, since a guest's own compounds with the host's elements may form first, which can raise them by several eV.", "Mo-rich, with Re from hcp Re": {"HSE06": 2.67, "r²SCAN+rVV10": 2.98, "rev-vdW-DF2": 2.89}, "Se-rich, with Re from hcp Re": {"HSE06": 1.52, "r²SCAN+rVV10": 1.95, "rev-vdW-DF2": 1.97}}, "energy_to_part_it_into_its_two_neutral_defects_eV": {"HSE06": 0.8, "r²SCAN+rVV10": 0.74, "rev-vdW-DF2": 0.69}, "charge_with_the_Fermi_level_at_mid_gap": {"HSE06": "0", "screened hybrid": "0", "r²SCAN+rVV10": "0", "rev-vdW-DF2": "0"}, "charges_stable_within_the_gap": {"HSE06": [1, 0, -1], "screened hybrid": [1, 0, -1]}, "charge_transition_levels": [{"transition": "(+1/0)", "from_the_vacuum_eV": {"HSE06": -5.25, "screened hybrid": -5.23, "r²SCAN+rVV10": -5.23, "rev-vdW-DF2": -5.16, "r²SCAN+rVV10 with spin–orbit coupling": -5.22}, "above_the_valence_band_eV": {"HSE06": 0.47, "screened hybrid": 0.76, "r²SCAN+rVV10": 0.35, "rev-vdW-DF2": 0.37, "r²SCAN+rVV10 with spin–orbit coupling": 0.26}, "below_the_conduction_band_eV": {"HSE06": 1.5, "screened hybrid": 1.68, "r²SCAN+rVV10": 1.22, "rev-vdW-DF2": 1.12, "r²SCAN+rVV10 with spin–orbit coupling": 1.2}}, {"transition": "(0/-1)", "from_the_vacuum_eV": {"HSE06": -4.25, "screened hybrid": -4.21, "r²SCAN+rVV10": -4.22, "rev-vdW-DF2": -4.13, "r²SCAN+rVV10 with spin–orbit coupling": -4.21}, "above_the_valence_band_eV": {"HSE06": 1.47, "screened hybrid": 1.78, "r²SCAN+rVV10": 1.36, "rev-vdW-DF2": 1.4, "r²SCAN+rVV10 with spin–orbit coupling": 1.27}, "below_the_conduction_band_eV": {"HSE06": 0.5, "screened hybrid": 0.66, "r²SCAN+rVV10": 0.21, "rev-vdW-DF2": 0.09, "r²SCAN+rVV10 with spin–orbit coupling": 0.19}}], "agreement_of_the_methods": "HSE06, r²SCAN+rVV10 and rev-vdW-DF2 agree on the sign of the formation energy from the elements, and span 0.19 eV, or 5% of the largest. HSE06, screened hybrid, r²SCAN+rVV10 and rev-vdW-DF2 agree on its charge at mid-gap. From the vacuum, the 4 functionals' (+1/0) levels span 0.09 eV, or 5% of HSE06's gap. From the vacuum, the 4 functionals' (0/-1) levels span 0.12 eV, or 6% of HSE06's gap.", "states": [{"charge": 1, "method": "HSE06", "net_spin_μB": 0, "structure": "One Re lies 0.08 Å along the normal and 0.10 Å sideways from a site of Mo, with 5 Se at 2.45 and 2.49 (×4) Å and 6 Mo at 3.10 (×2), 3.23 (×2) and 3.33 (×2) Å. A site of Se is empty, and around it Mo–Mo is 3.13 Å, against 3.28 Å in the perfect sheet. The two sites are 2.52 Å apart.", "Bader_charges_e": ["Re +0.48"], "one_electron_levels_in_the_gap_eV": {"HSE06": ["1.20: empty, 44% on Mo, 28% on Re, 28% on Se", "1.38: empty, 64% on Mo, 29% on Se, 7% on Re"], "r²SCAN+rVV10 with spin–orbit coupling": ["0.68 (×2): empty", "0.87 (×2): empty"]}, "charge_correction_eV": 0.71, "nearest_atoms": ["Re 0.00 -0.90 -0.15", "Se 1.56 -1.82 1.56", "Se -1.56 -1.82 1.56", "Se 0.00 0.89 -1.82", "Se 1.61 -1.94 -1.73", "Se -1.61 -1.94 -1.72", "Mo 1.56 1.77 -0.12", "Mo -1.57 1.77 -0.12", "Se -1.59 3.63 1.58", "Se 1.59 3.63 1.58", "Se 3.18 0.89 1.58", "Se -3.18 0.89 1.59", "Mo 3.23 -0.97 -0.08", "Mo -3.23 -0.97 -0.08", "Mo 1.62 -3.80 -0.03", "Mo -1.62 -3.80 -0.03"]}, {"charge": 0, "method": "HSE06", "net_spin_μB": 1, "structure": "One Re lies 0.11 Å along the normal and 0.08 Å sideways from a site of Mo, with 5 Se at 2.46 (×2), 2.48 and 2.50 (×2) Å and 6 Mo at 3.08, 3.19, 3.24, 3.26 and 3.33 (×2) Å. A site of Se is empty, and around it Mo–Mo is 3.13 Å, against 3.28 Å in the perfect sheet. The two sites are 2.51 Å apart.", "largest_moments_μB": ["Mo 0.68", "Re 0.52", "Mo -0.23", "Mo -0.07"], "Bader_charges_e": ["Re +0.52"], "one_electron_levels_in_the_gap_eV": {"HSE06": ["0.37: up, filled, 48% on Mo, 31% on Se, 21% on Re", "1.68: up, empty, 63% on Mo, 26% on Se, 11% on Re", "1.62: down, empty, 48% on Mo, 26% on Re, 26% on Se", "1.83: down, empty, 59% on Mo, 32% on Se, 9% on Re"], "r²SCAN+rVV10 with spin–orbit coupling": ["0.45: filled", "1.09: empty", "1.13: empty", "1.31: empty"]}, "nearest_atoms": ["Re -0.03 -0.92 -0.18", "Se 1.57 -1.79 1.53", "Se -1.55 -1.81 1.56", "Se -1.61 -1.93 -1.76", "Se 0.05 0.90 -1.83", "Mo -1.51 1.78 -0.11", "Se 1.66 -1.91 -1.73", "Mo 1.62 1.87 -0.16", "Se -1.54 3.65 1.58", "Se -3.14 0.91 1.58", "Se 3.21 0.94 1.56", "Se 1.63 3.68 1.58", "Mo -3.22 -0.96 -0.08", "Mo 1.65 -3.78 -0.04", "Mo -1.60 -3.78 -0.05", "Mo 3.29 -0.95 -0.07"]}, {"charge": -1, "method": "HSE06", "net_spin_μB": 2, "structure": "One Re lies 0.12 Å along the normal from a site of Mo, with 5 Se at 2.47 (×3) and 2.48 (×2) Å and 6 Mo at 3.20 (×2) and 3.27 (×4) Å. A site of Se is empty, and around it Mo–Mo is 3.22 Å, against 3.28 Å in the perfect sheet. The two sites are 2.51 Å apart.", "largest_moments_μB": ["Mo 0.80", "Mo 0.80", "Re 0.51", "Mo -0.12", "Mo -0.10", "Mo -0.10"], "Bader_charges_e": ["Re +0.52"], "one_electron_levels_in_the_gap_eV": {"HSE06": ["0.62: up, filled, 43% on Mo, 29% on Re, 28% on Se", "0.71: up, filled, 65% on Mo, 28% on Se, 7% on Re", "0.27: down, filled, 45% on Mo, 28% on Se, 27% on Re"], "r²SCAN+rVV10 with spin–orbit coupling": ["0.17: filled", "0.69: filled", "0.84: filled"]}, "charge_correction_eV": 0.72, "nearest_atoms": ["Re 0.00 -0.93 -0.20", "Se 1.56 -1.78 1.54", "Se -1.56 -1.78 1.54", "Se 0.00 0.91 -1.82", "Se 1.65 -1.91 -1.75", "Se -1.65 -1.91 -1.75", "Mo 1.61 1.83 -0.16", "Mo -1.61 1.83 -0.16", "Se 1.59 3.66 1.57", "Se -1.59 3.66 1.57", "Se 3.19 0.93 1.57", "Se -3.19 0.93 1.57", "Mo -1.63 -3.77 -0.05", "Mo 1.63 -3.77 -0.05", "Mo 3.27 -0.95 -0.08", "Mo -3.27 -0.95 -0.08"], "next_states_found": [{"higher_by_eV": {"HSE06": 0.03}, "net_spin_μB": 0, "structure": "One Re lies 0.14 Å along the normal from a site of Mo, with 5 Se at 2.46 (×3) and 2.48 (×2) Å and 6 Mo at 3.24 (×2) and 3.26 (×4) Å. A site of Se is empty, and around it Mo–Mo is 3.13 Å, against 3.28 Å in the perfect sheet. The two sites are 2.52 Å apart. Its moments are opposed (a broken-symmetry state), so this isn't a true gap between multiplets."}, {"higher_by_eV": {"HSE06": 0.17}, "net_spin_μB": 0, "structure": "One Re lies 0.17 Å along the normal from a site of Mo, with 5 Se at 2.45 (×3) and 2.48 (×2) Å and 6 Mo at 3.25 Å. A site of Se is empty, and around it Mo–Mo is 2.92 Å, against 3.28 Å in the perfect sheet. The two sites are 2.51 Å apart. Of the host's atoms, these have drawn together: Mo–Mo from 3.28 to 2.92 Å."}]}], "run_times": ["r²SCAN+rVV10 single point in our DFT code (48 atoms): 16 s on 4 vCPUs (AMD EPYC).", "r²SCAN+rVV10 rough relaxations of the search, up to eight in turn, in our DFT code, 19 runs (47 atoms): 53 to 2,510 s each on 4 vCPUs (AMD EPYC, Intel Xeon).", "relaxations with a learned potential, and not DFT (47 atoms): 7 s on one shared H100.", "relaxations with the learned potential PET-MAD, and not DFT (47 atoms): 123 s on 16 vCPUs (AMD EPYC).", "r²SCAN+rVV10 single point in our DFT code, 6 runs (107 to 108 atoms): 37 to 162 s each on 16 vCPUs (AMD EPYC, Intel Xeon).", "r²SCAN+rVV10 relaxation in our DFT code, 10 runs (107 atoms): 92 to 291 s each on 16 vCPUs (AMD EPYC, Intel Xeon).", "HSE06 single point in our DFT code (108 atoms): 18 s on one H200.", "HSE06 relaxation in our DFT code, 9 runs (107 atoms): 13 to 35 s each on one H200.", "HSE06 search for a lower electronic state in our DFT code, 4 runs (107 atoms): 42 to 62 s each on one H200.", "r²SCAN+rVV10 search for a lower electronic state in our DFT code, 5 runs (107 atoms): 278 to 970 s each on 16 vCPUs (AMD EPYC).", "screened hybrid single point in our DFT code (108 atoms): 23 s on one H200.", "screened hybrid single point with a search for a lower electronic state in our DFT code, 4 runs (107 atoms): 42 to 136 s each on one H200.", "rev-vdW-DF2 single point in our DFT code (108 atoms): 30 s on 16 vCPUs (AMD EPYC).", "rev-vdW-DF2 relaxation with a search for a lower electronic state in our DFT code, 4 runs (107 atoms): 64 to 547 s each on 16 vCPUs (AMD EPYC, Intel Xeon).", "r²SCAN+rVV10 spin–orbit single point in our DFT code (108 atoms): 14 s on one H200.", "r²SCAN+rVV10 spin–orbit single point with a search for a lower electronic state in our DFT code, 4 runs (107 atoms): 21 to 50 s each on one H200."]}